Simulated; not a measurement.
{"formula": "TiCo3Al2", "space_group": "Cmmm", "property": "relaxed structure and formation energy", "method": {"name": "r²SCAN", "program": "dft", "known_error": "On magnetic metals in our tests, it missed measured formation enthalpies by 0.08 eV per atom and volumes by 2% on average. Its competing phases and elements may have used any of our builds. Put on one zero, their energies agreed within 0.13 meV per atom in nine of ten, but about one magnetic run in fifty ended in another state."}, "notes": ["A learned potential took the relaxation's first steps, and DFT finished it. No distortion of lower symmetry was looked for, except any that an order of spins or orbitals brings, so the crystal may be unstable against one.", "The hull is built from a list of measured and predicted phases of these elements, in the same method. Most of those were relaxed by a learned potential and then loosely by DFT, which in a few left the potential's cell as it was.", "In our tests the cohesive energies of 22 transition metals missed by 0.4 eV per atom on average, and a compound carries its elements' errors in proportion.", "The states at the Fermi level are averaged over about 0.1 eV.", "A label such as Co1 counts that element's sites, in the structure's order.", "The formation energy is relative to ω-Ti (lower in r²SCAN than its usual form), ferromagnetic fcc Co (lower in r²SCAN than its usual form) and fcc Al.", "Our list of phases has no other structure of this formula, so none was compared.", "r²SCAN puts the magnetic metals Cr, Fe and Co too low in energy beside many of their compounds, so one that has been made can seem unstable, most of all where that element is among its competing phases. In our tests, the formation energies of CoSb, Co₂P, Zr₂Co, HfCo₂, FeGe, FeSi and Cr₃Si lay about 0.1 to 0.2 eV per atom above measured ones, but those of Pt's alloys with Cr or Fe (CrPt₃, FePt, FePt₃ and Fe₃Pt) lay about as far below.", "r²SCAN can give a metal moments that are too large, or that the real one lacks, and can choose the wrong order."], "structure": {"cell": {"a": 4.127, "b": 12.394, "c": 5.651}, "sites": [["Ti", "4i", 0, 0.1622, 0], ["Co", "4k", 0, 0, 0.2543], ["Co", "8n", 0, 0.3325, 0.2497], ["Al", "2b", 0.5, 0, 0], ["Al", "2c", 0.5, 0, 0.5], ["Al", "4j", 0, 0.1674, 0.5]], "relaxed_in": "r²SCAN", "before_relaxation": {"source": "a calculated one from the Alexandria database", "space_group": "Cmmm", "cell": {"a": 4.108, "b": 12.328, "c": 5.758}, "sites": [["Ti", "4i", 0, 0.1624, 0], ["Co", "4k", 0, 0, 0.2552], ["Co", "8n", 0, 0.3325, 0.2493], ["Al", "2b", 0.5, 0, 0], ["Al", "2c", 0.5, 0, 0.5], ["Al", "4j", 0, 0.1678, 0.5]]}}, "values": {"formation_energy_eV_per_atom": -0.537, "energy_above_hull_meV_per_atom": 45, "cohesive_energy_eV_per_atom": 4.88, "band_gap_eV": 0.0, "states_at_fermi_level_per_eV_per_atom": 0.27, "unenhanced_sommerfeld_coefficient_mJ_per_K2_per_mol_of_atoms": 0.64, "density_g_per_cm3": 6.4, "volume_Å3_per_atom": 12.04, "magnetic_order": "antiferromagnetic", "kind_of_order_is_decided_in_this_method": true, "net_moment_μB_per_formula_unit": 0.0, "dimensions_of_bonding": 3, "is_polar": false, "nearest_neighbours_Å": {"Ti–Co": 2.47, "Co–Al": 2.49}, "neighbours": {"Ti": "8 Co (2 at 2.47, 4 at 2.50 and 2 at 2.54 Å), 4 Al (2 at 2.83 and 2 at 2.88 Å) and 2 Ti at 3.00 Å", "Co1": "2 Ti at 2.47 Å, 6 Al (2 at 2.49, 2 at 2.50 and 2 at 2.51 Å) and 6 Co (1 at 2.78, 1 at 2.87 and 4 at 2.93 Å)", "Co2": "5 Al (1 at 2.49, 2 at 2.50 and 2 at 2.51 Å), 3 Ti (2 at 2.50 and 1 at 2.54 Å) and 6 Co at 2.82 to 2.93 Å", "Al1": "8 Co at 2.51 Å, 2 Al at 2.83 Å and 4 Ti at 2.88 Å", "Al2": "8 Co (4 at 2.49 and 4 at 2.51 Å) and 6 Al (2 at 2.83 and 4 at 2.93 Å)", "Al3": "8 Co (2 at 2.49 and 6 at 2.50 Å), 2 Ti at 2.83 Å and 4 Al (2 at 2.91 and 2 at 2.93 Å)"}, "lowest_mixture_of_other_formulas": [{"formula": "Co2TiAl", "space_group": "Fm-3m", "share_of_atoms": 0.667, "formation_energy_eV_per_atom": -0.604, "structure_is_from": "the Materials Project"}, {"formula": "CoAl", "space_group": "Pm-3m", "share_of_atoms": 0.333, "formation_energy_eV_per_atom": -0.537, "structure_is_from": "the Materials Project"}], "energy_above_that_mixture_meV_per_atom": 45}, "notes_on_the_results": {"notes": ["The relaxed crystal is itself among the listed phases, one from Alexandria.", "Its electrons could fill whole bands, but these overlap the next by at least 1.46 eV."]}, "run_times": {"relaxation_and_ground_state": ["The learned potential PET-OMat, first guess at the structure, which DFT may not use (12 atoms): 9 s on 4 vCPUs (AMD EPYC).", "r²SCAN single point, 2 runs (12 atoms): 11 s (320 k-points, light settings) and 12 s (72 k-points, spin-polarised) on 4 vCPUs (AMD EPYC).", "r²SCAN single point, 66 runs (spin-polarised): from 9 s (12 atoms, 320 k-points, light settings) to 32 s (24 atoms, 288 k-points) on 16 vCPUs (AMD EPYC), summing to 20 min.", "r²SCAN relaxation, 6 runs (spin-polarised): from 20 s (12 atoms, 270 k-points, 6 steps) to 66 s (24 atoms, 288 k-points, 4 steps) on 16 vCPUs (AMD EPYC), summing to 3.8 min.", "r²SCAN single point with band energies (12 atoms, 576 k-points, bands at 256 k-points, spin-polarised): 45 s on 16 vCPUs (AMD EPYC).", "Together these used 6.7 vCPU-hours."]}}